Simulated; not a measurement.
{"formula": "Fe7(P6TeO24)(PO4)6", "space_group": "P1", "property": "relaxed structure and formation energy", "method": {"name": "r²SCAN+U (U = 2.5 eV on Fe)", "program": "dft", "known_error": "On oxides and halides with a U in our tests, it missed measured formation enthalpies by 0.03 eV per atom and volumes by 1% on average. Its competing phases and elements may have used any of our builds. Put on one zero, their energies agreed within 0.13 meV per atom in nine of ten, but about one magnetic run in fifty ended in another state."}, "notes": ["DFT took every step of the relaxation. No distortion of lower symmetry was looked for, except any that an order of spins or orbitals brings, so the crystal may be unstable against one.", "The values with spin–orbit coupling rest on a further run, with no atom moved and the spins started along c. All the others leave it out.", "The hull is built from a list of measured and predicted phases of these elements, in the same method. Most of those were relaxed by a learned potential and then loosely by DFT, which in a few left the potential's cell as it was.", "The energies of the metals with a U, and of O₂, F₂ and Cl₂, each have a shift that is fitted to measured formation enthalpies.", "A label such as Fe1 counts that element's sites, in the structure's order.", "In our tests on oxides, the gap in r²SCAN with a U missed measured ones by 0.5 eV on average, and was about as often too wide as too narrow.", "r²SCAN+U can choose the wrong magnetic order, or give one to a crystal that really has none."], "caution": "Some of these results are doubtful; see the notes after them.", "structure": {"cell": {"a": 8.573, "b": 8.376, "c": 11.848, "alpha": 91.03, "beta": 90.24, "gamma": 89.56}, "sites": [["Fe", "1a", 0, 0, 0], ["Fe", "1a", -0.0078, 0.5044, 0.2605], ["Fe", "1a", 0.4333, 0.4981, 0.5047], ["Fe", "1a", 0.4385, 0.9968, 0.7638], ["Fe", "1a", 0.4908, 1.0098, 0.2638], ["Fe", "1a", 0.9418, 1.006, 0.5025], ["Fe", "1a", 0.9363, 0.5023, 0.7712], ["P", "1a", 0.0721, 0.6345, 0.5352], ["P", "1a", 0.0751, 0.1494, 0.7374], ["P", "1a", 0.2171, 0.2141, 0.3918], ["P", "1a", 0.22, 0.7188, 0.8834], ["P", "1a", 0.3494, 0.6458, 0.2332], ["P", "1a", 0.3501, 0.1452, 0.0297], ["P", "1a", 0.5749, 0.8609, 0.5145], ["P", "1a", 0.5861, 0.3614, 0.7329], ["P", "1a", 0.7107, 0.2915, 0.3754], ["P", "1a", 0.7225, 0.7827, 0.8769], ["P", "1a", 0.8519, 0.3585, 0.0208], ["P", "1a", 0.847, 0.8627, 0.2297], ["Te", "1a", 0.4977, 0.5013, 0.9967], ["O", "1a", 0.0303, 0.0368, 0.8338], ["O", "1a", 0.0247, 0.6004, 0.4133], ["O", "1a", 0.0814, 0.3227, 0.7783], ["O", "1a", 0.038, 0.8082, 0.5697], ["O", "1a", 0.0966, 0.3148, 0.3288], ["O", "1a", 0.1462, 0.0686, 0.4452], ["O", "1a", 0.1559, 0.8205, 0.9799], ["O", "1a", 0.0976, 0.6524, 0.8022], ["O", "1a", 0.1774, 0.1303, 0.0508], ["O", "1a", 0.193, 0.5817, 0.1975], ["O", "1a", 0.2378, 0.088, 0.7054], ["O", "1a", 0.2505, 0.6236, 0.549], ["O", "1a", 0.2993, 0.5655, 0.9387], ["O", "1a", 0.3292, 0.1664, 0.2953], ["O", "1a", 0.2935, 0.3149, 0.4859], ["O", "1a", 0.3418, 0.8023, 0.815], ["O", "1a", 0.3865, 0.3277, 0.0592], ["O", "1a", 0.3481, 0.8231, 0.2598], ["O", "1a", 0.406, 0.55, 0.3349], ["O", "1a", 0.3969, 0.1076, 0.9096], ["O", "1a", 0.502, 0.4858, 0.6642], ["O", "1a", 0.4749, 0.8879, 0.6179], ["O", "1a", 0.4555, 0.0439, 0.1057], ["O", "1a", 0.4716, 0.6181, 0.135], ["O", "1a", 0.5101, 0.9718, 0.4228], ["O", "1a", 0.542, 0.387, 0.8612], ["O", "1a", 0.54, 0.1929, 0.7009], ["O", "1a", 0.5683, 0.6839, 0.4763], ["O", "1a", 0.5951, 0.6911, 0.9471], ["O", "1a", 0.6361, 0.1959, 0.2773], ["O", "1a", 0.5979, 0.3458, 0.4671], ["O", "1a", 0.6427, 0.923, 0.8213], ["O", "1a", 0.6818, 0.411, 0.0625], ["O", "1a", 0.6688, 0.8763, 0.2276], ["O", "1a", 0.7456, 0.8982, 0.5391], ["O", "1a", 0.7654, 0.3631, 0.7282], ["O", "1a", 0.7816, 0.676, 0.7789], ["O", "1a", 0.7822, 0.4347, 0.3173], ["O", "1a", 0.8436, 0.8361, 0.9611], ["O", "1a", 0.8324, 0.1893, 0.4341], ["O", "1a", 0.8497, 0.1862, -0.0204], ["O", "1a", 0.889, 0.6926, 0.1978], ["O", "1a", 0.8992, 0.478, 0.9313], ["O", "1a", 0.9072, 0.9049, 0.3494], ["O", "1a", 0.9552, 0.3798, 0.1233], ["O", "1a", 0.98, 0.5214, 0.6096], ["O", "1a", 0.9609, 0.1268, 0.641], ["O", "1a", 0.9314, 0.984, 0.1576]], "relaxed_in": "r²SCAN+U (U = 2.5 eV on Fe)", "before_relaxation": {"source": "a calculated one from the Materials Project", "space_group": "P1", "cell": {"a": 8.77, "b": 8.779, "c": 12.188, "alpha": 89.99, "beta": 89.86, "gamma": 89.95}, "sites": [["Fe", "1a", 0, 0, 0], ["Fe", "1a", 0.0004, 0.5013, 0.2596], ["Fe", "1a", 0.426, 0.5012, 0.4983], ["Fe", "1a", 0.4279, 0.9983, 0.7637], ["Fe", "1a", 0.4979, 0.9975, 0.2594], ["Fe", "1a", 0.9265, 0.9984, 0.5004], ["Fe", "1a", 0.9288, 0.4984, 0.7617], ["P", "1a", 0.069, 0.6415, 0.5249], ["P", "1a", 0.0696, 0.1417, 0.7365], ["P", "1a", 0.2128, 0.2138, 0.3807], ["P", "1a", 0.2141, 0.7117, 0.8801], ["P", "1a", 0.3549, 0.6418, 0.2333], ["P", "1a", 0.3586, 0.1433, 0.0249], ["P", "1a", 0.5683, 0.8563, 0.5255], ["P", "1a", 0.5701, 0.3565, 0.7323], ["P", "1a", 0.7122, 0.2848, 0.3815], ["P", "1a", 0.7148, 0.7853, 0.8804], ["P", "1a", 0.8532, 0.3552, 0.0243], ["P", "1a", 0.8574, 0.8572, 0.2354], ["Te", "1a", 0.4975, 0.4992, 0.997], ["O", "1a", 0.0222, 0.087, 0.8511], ["O", "1a", 0.0259, 0.5854, 0.41], ["O", "1a", 0.0569, 0.3163, 0.7271], ["O", "1a", 0.0567, 0.8168, 0.5317], ["O", "1a", 0.1115, 0.3122, 0.3054], ["O", "1a", 0.1161, 0.1099, 0.4549], ["O", "1a", 0.1159, 0.8111, 0.9561], ["O", "1a", 0.1182, 0.6055, 0.8091], ["O", "1a", 0.1918, 0.1055, 0.0493], ["O", "1a", 0.1929, 0.5938, 0.2036], ["O", "1a", 0.2348, 0.0937, 0.7124], ["O", "1a", 0.2354, 0.598, 0.5508], ["O", "1a", 0.3061, 0.6032, 0.9631], ["O", "1a", 0.31, 0.1108, 0.3071], ["O", "1a", 0.3122, 0.3135, 0.4561], ["O", "1a", 0.3239, 0.8042, 0.8102], ["O", "1a", 0.3662, 0.3266, 0.0354], ["O", "1a", 0.3719, 0.8151, 0.2242], ["O", "1a", 0.405, 0.5818, 0.345], ["O", "1a", 0.4065, 0.0941, 0.9101], ["O", "1a", 0.4553, 0.433, 0.6548], ["O", "1a", 0.4585, 0.9239, 0.611], ["O", "1a", 0.47, 0.0787, 0.1091], ["O", "1a", 0.4758, 0.5676, 0.1486], ["O", "1a", 0.5229, 0.9149, 0.4113], ["O", "1a", 0.5238, 0.4069, 0.8537], ["O", "1a", 0.5553, 0.1822, 0.7259], ["O", "1a", 0.5577, 0.6803, 0.5298], ["O", "1a", 0.6054, 0.6883, 0.9605], ["O", "1a", 0.6128, 0.1863, 0.306], ["O", "1a", 0.6147, 0.3862, 0.4565], ["O", "1a", 0.6185, 0.8907, 0.8096], ["O", "1a", 0.6804, 0.4003, 0.0565], ["O", "1a", 0.6913, 0.9025, 0.2109], ["O", "1a", 0.7345, 0.9012, 0.5512], ["O", "1a", 0.7347, 0.4029, 0.709], ["O", "1a", 0.8087, 0.681, 0.8072], ["O", "1a", 0.8098, 0.3896, 0.3082], ["O", "1a", 0.8098, 0.8823, 0.9588], ["O", "1a", 0.814, 0.1863, 0.4562], ["O", "1a", 0.8616, 0.1807, 0.0335], ["O", "1a", 0.8699, 0.6824, 0.2291], ["O", "1a", 0.8883, 0.4132, 0.91], ["O", "1a", 0.9013, 0.914, 0.3502], ["O", "1a", 0.9587, 0.4273, 0.1088], ["O", "1a", 0.9586, 0.5723, 0.6091], ["O", "1a", 0.9599, 0.0703, 0.6528], ["O", "1a", 0.9685, 0.9285, 0.1522]]}}, "values": {"formation_energy_eV_per_atom": -1.894, "energy_above_hull_meV_per_atom": 141, "band_gap_eV": 0.1, "gap_is_direct": false, "least_direct_gap_eV": 0.13, "density_g_per_cm3": 3.24, "volume_Å3_per_atom": 12.51, "magnetic_order": "ferrimagnetic", "kind_of_order_is_decided_in_this_method": true, "net_moment_μB_per_formula_unit": 0.0, "formation_energy_with_spin_orbit_eV_per_atom": -1.892, "band_gap_with_spin_orbit_eV": 0.1, "dimensions_of_bonding": 3, "is_polar": true, "nearest_neighbours_Å": {"P–O": 1.5, "Te–O": 1.89, "Fe–O": 1.91}, "neighbours": {"Fe1, Fe2, Fe3, Fe4 and Fe6": "6 O at 1.92 to 2.08 Å [FeO₆ octahedron, angles 74 to 104°]", "Fe5 and Fe7": "6 O at 1.91 to 2.01 Å [FeO₆ octahedron, angles 85 to 96°]", "P1, P2, P3, P4, P5, P6, P7, P8, P9, P10, P11 and P12": "4 O at 1.50 to 1.60 Å", "Te": "6 O (1 at 1.89 and 5 at 1.91 Å) [TeO₆ octahedron, angles 84 to 96°]", "O1, O2, O3, O4, O5, O6, O7, O8, O9, O10, O11, O12, O14, O15, O16, O18, O19, O20, O21, O22, O23, O25, O27, O28, O30, O31, O32, O34, O35, O36, O37, O38, O39, O40, O41, O42, O43, O44, O45, O46, O47 and O48": "1 P at 1.50 to 1.55 Å and 1 Fe at 1.91 to 2.08 Å (P–O–Fe 132 to 165°)", "O13, O17, O24, O26, O29 and O33": "1 P at 1.58 to 1.60 Å and 1 Te at 1.89 to 1.91 Å (P–O–Te 137 to 157°)"}, "lowest_mixture_of_other_formulas": [{"formula": "Fe4(P2O7)3", "space_group": "P2_1/c", "share_of_atoms": 0.684, "formation_energy_eV_per_atom": -2.243, "structure_is_from": "the Materials Project"}, {"formula": "FeP3O9", "space_group": "Cc", "share_of_atoms": 0.191, "formation_energy_eV_per_atom": -2.302, "structure_is_from": "the Materials Project"}, {"formula": "O2", "share_of_atoms": 0.066}, {"formula": "TeO3", "space_group": "R-3c", "share_of_atoms": 0.059, "formation_energy_eV_per_atom": -1.043, "structure_is_from": "the Materials Project"}], "energy_above_that_mixture_meV_per_atom": 141}, "notes_on_the_results": {"notes": ["The crystal's relaxation moved far from the starting structure.", "Through its 6 O, each Fe shares corners with 6 P. Through its 4 O, each P shares corners with 3 to 4 Fe and 0 to 1 Te. Through its 6 O, Te shares corners with 6 P.", "Started from a learned potential's guess instead, DFT ends with 54 of the 68 atoms over 0.15 Å from the places that are given, by up to 1.11 Å for O, in a cell that is strained by up to 2%. That is 30 meV lower for all 68 atoms together, though on another k-mesh.", "The formation energy is relative to Fe's fitted energy, black P (measured enthalpies usually start from red P or else from white P, which lies higher), trigonal Te and O₂'s fitted energy.", "No other structure of this formula was found to lie lower.", "Occupations of the d shells' natural orbitals, out of 1 for each spin, with U = 2.5 eV on Fe: Fe1, majority 0.99 × 4, 0.97 and minority 0.22, 0.21, 0.11, 0.09, 0.08; Fe2, majority 0.99 × 5 and minority 0.21, 0.20, 0.10, 0.09 × 2; Fe3, majority 0.99 × 4, 0.94 and minority 0.24, 0.21, 0.12, 0.09 × 2; Fe4, majority 0.99 × 4, 0.98 and minority 0.21, 0.20, 0.10 × 2, 0.09. Other sites are left out.", "The electrons with a U may settle in several states, and this is the lowest that a search found in this cell.", "The band gap is indirect, from the zone-boundary point k = (0.5, 0.5, −0.5) to a point near k = (0.19, 0.25, −0.09). Both edges of the gap belong to the spin of the positive moments. The least direct gap within one spin lies at a point near k = (0.31, −0.31, 0.16). Here k is in the reciprocal axes of the conventional cell.", "Spin–orbit coupling changes the gap by at most a third, and on average narrows the direct gaps by under a third of the least one, so the bands are taken not to be inverted by it. Its band edges weren't searched for again with spin–orbit coupling, so its gap with that may be too wide."]}, "run_times": {"relaxation_and_ground_state": ["The learned potential PET-OMat, first guess at the structure, which DFT may not use (68 atoms): 30 s on 4 vCPUs (Intel Xeon).", "r²SCAN+U single point, 145 runs: from 18 s (68 atoms, 8 k-points, spin-polarised, light settings) to 15 min (136 atoms, 60 k-points, spin-polarised) on 16 vCPUs, summing to 5.1 h.", "r²SCAN+U search for the lowest filling of the orbitals, 4 runs (68 atoms, 4 k-points, spin-polarised, light settings): 36 s to 3.5 min each on 16 vCPUs (Intel Xeon), summing to 8.3 min.", "r²SCAN+U relaxation, 16 runs (spin-polarised): from 3.8 min (68 atoms, 48 k-points, 6 steps) to 37 min (136 atoms, 36 k-points, 10 steps) on 16 vCPUs, summing to 3.7 h.", "r²SCAN+U single point with band energies, 4 runs (68 atoms, spin-polarised): from 97 s (18 k-points, bands at 19 k-points) to 11 min (60 k-points, bands at 127 k-points) on 16 vCPUs (Intel Xeon), summing to 27 min.", "r²SCAN+U+SOC single point with band energies (68 atoms, 18 k-points, bands at 19 k-points): 10 min on 16 vCPUs (Intel Xeon).", "Together these used 152 vCPU-hours."]}}